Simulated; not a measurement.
{"formula": "Sr2CeO4", "space_group": "Pbam", "property": "electric field gradients and quadrupole couplings", "method": {"name": "r²SCAN", "program": "dft", "known_error": "In our tests on 74 crystals, 83 quadrupole couplings of various elements lay typically 10% from the measured ones, and within 25% four times in five, though small ones can be far off."}, "notes": ["The gradients are for atoms at rest. Vzz is the tensor's principal value of largest size. A coupling is the size of eQVzz/h, for the isotope's tabulated quadrupole moment Q (Stone, IAEA, INDC(NDS)-0833, 2021). A site's number counts its element's sites in the structure's order.", "Spin–orbit coupling is left out, which can move the gradients at and beside Ce. In our tests it moved some heavy elements' by next to nothing, and Bi's in Bi₂Se₃ by over half.", "The remaining notes are on the crystal's structure and ground state.", "The gap in r²SCAN is typically 20 to 30% too narrow, by our tests."], "caution": "Some of these results are doubtful; see the notes after them.", "values": {"sites": {"Sr": {"Vzz_1e21_V_per_m2": -4.83, "asymmetry": 0.56, "isotope": "87Sr", "quadrupole_coupling_size_MHz": 35.6, "highest_NQR_line_MHz": 5.78}, "Ce": {"Vzz_1e21_V_per_m2": 21.3, "asymmetry": 0.11}, "O1": {"Vzz_1e21_V_per_m2": 0.57, "asymmetry": 0.82, "Vzz_axis": "at 71° to its shortest bond (to Ce)", "isotope": "17O", "quadrupole_coupling_size_MHz": 0.356, "highest_NQR_line_MHz": 0.097}, "O2": {"Vzz_1e21_V_per_m2": -0.5, "asymmetry": 0.98, "isotope": "17O", "quadrupole_coupling_size_MHz": 0.312, "highest_NQR_line_MHz": 0.083}}}, "structure": {"cell": {"a": 6.118, "b": 10.336, "c": 3.617}, "sites": [["Sr", "4g", 0.0637, 0.3207, 0], ["Ce", "2b", 0, 0, 0.5], ["O", "4g", 0.2267, 0.0431, 0], ["O", "4h", 0.1434, 0.8058, 0.5]], "relaxed_in": "r²SCAN", "starting_structure": "a calculated one from the Materials Project"}, "ground_state": {"method": "r²SCAN", "program": "dft", "energy_above_hull_meV_per_atom": 0, "magnetic_order": "none"}, "notes_on_the_results": {"notes": ["By Löwdin's projections, O1's p orbital along the axis of Vzz holds 1.64 electrons, and the two across it 1.62 each on average; O2's p orbital along the axis of Vzz holds 1.61 electrons, and the two across it 1.65 each on average. These counts move charge from anions to cations, so they compare only between sites with like neighbours, and to about 0.03 electron. In our tests an imbalance of under 0.2 electron followed the gradient poorly.", "Where the asymmetry is near 1, Vzz's sign and axis say little."]}, "run_times": {"this_property": ["r²SCAN single point with electric field gradients (14 atoms, 162 k-points): 31 s on 4 vCPUs (AMD EPYC).", "r²SCAN single point (14 atoms, 162 k-points): 37 s on 4 vCPUs (AMD EPYC).", "Together these used 4.5 vCPU-minutes."]}}